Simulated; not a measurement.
{"formula": "HfNbMo4", "space_group": "F-43m", "property": "orbital make-up of the electronic states", "method": {"name": "r²SCAN, with Löwdin's projections of the states", "program": "our DFT code", "known_error": "In our tests on 61 crystals, our DFT code and VASP agreed within 0.05 eV on a centre and 1 point on a share nine times in ten, but another choice of orbitals often changes a share by 10 to 60% of itself, and typically moves a centre by 0.1 eV, or by 0.3 for an early metal's d and 0.7 for a metal's p."}, "notes": ["Our DFT code projects the states on free atoms' orbitals, made orthogonal by Löwdin's method, and our own script averages over energy, so counts and shares are approximate.", "A shell's centre is the mean energy of the middle 80% of its filled states, over all its element's atoms, and its marks are the means around their 10% and 90% points. Its count includes its share of the bonds, so a formally empty shell has one too.", "Energies are from the Fermi level, and states are counted down to −17 eV. A shell may have gaps between its marks, so its centre is a mean and needn't be a level. Weight in a distant band can pull a mark far out, and the centre too.", "Densities of states are of both spins, and are converged to about 5%, except beside narrow peaks and in dips. Those at the Fermi level are averaged over about 0.1 eV, so beside a steep edge they take in its tail.", "The rest of the states lies in shells that aren't named, such as most elements' outer s, or in no orbital, as between the atoms. Most metals' empty p shells aren't projected on, so their neighbours' counts and shares take in part of that weight.", "These states are calculated without spin–orbit coupling, which would split Hf 5d."], "structure": {"cell": {"a": 7.491}, "sites": [["Hf", "4a", 0, 0, 0], ["Nb", "4c", 0.25, 0.25, 0.25], ["Mo", "16e", 0.6248, 0.6248, 0.6248]], "relaxed_in": "r²SCAN", "starting_structure": "a calculated one from the Alexandria database"}, "values": {"filled_shells": {"Hf 5d": {"electrons_per_atom": 2.8, "centre_eV": -2.13, "lower_mark_eV": -4.1, "upper_mark_eV": -0.7}, "Nb 4d": {"electrons_per_atom": 4.1, "centre_eV": -2.03, "lower_mark_eV": -4.0, "upper_mark_eV": -0.8}, "Mo 4d": {"electrons_per_atom": 5.2, "centre_eV": -2.65, "lower_mark_eV": -4.5, "upper_mark_eV": -1.0}}, "states_at_the_fermi_level_per_eV_per_atom": 0.56, "mean_states_per_eV_per_atom_in_ranges_from_the_fermi_level": {"−1.5 to 0 eV": 0.88, "−0.3 to 0 eV": 0.46, "0 to 0.3 eV": 0.76, "0 to 1.5 eV": 0.96}, "shares_at_the_fermi_level_percent": {"Mo 4d": 62, "Nb 4d": 15, "Hf 5d": 12, "the rest": 12}, "states_at_the_fermi_level_per_eV_per_atom_of_its_element": {"Hf 5d": 0.39, "Nb 4d": 0.5, "Mo 4d": 0.52}}, "ground_state": {"method": "r²SCAN", "program": "our DFT code", "energy_above_hull_meV_per_atom": 83, "magnetic_order": "none"}, "notes_on_the_results": {"notes": ["Within 1.5 eV of the Fermi level the density of states, per eV and atom and averaged over about 0.1 eV, is highest (1.77) at −1.45 eV. Within 1.5 eV of the Fermi level it is lowest (0.43) at −0.25 eV."]}, "run_times": {"this_property": ["Our DFT code, r²SCAN single point with density of states (6 atoms, 8×8×8 k-mesh, 15×15×15 k-mesh for the density of states): 51 s on 4 vCPUs (Intel Xeon)."]}}